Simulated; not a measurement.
{"formula": "Ca3PtAu2", "space_group": "Cmmm", "property": "relaxed structure and formation energy", "method": {"name": "r²SCAN", "program": "our DFT code", "known_error": "On alloys and other crystals with few anions or none in our tests, it missed measured formation enthalpies by 0.05 eV per atom and volumes by 1.5% on average. Its competing phases and elements may have used any of our builds. Put on one zero, their energies agreed within 0.13 meV per atom in nine of ten, but about one magnetic run in fifty ended in another state."}, "notes": ["A learned potential took the relaxation's first steps, and DFT finished it. No distortion of lower symmetry was looked for, except any that an order of spins or orbitals brings, so the crystal may be unstable against one.", "The values with spin–orbit coupling rest on a further run, with no atom moved. All the others leave it out. In our tests on six compounds, our DFT code and VASP differed by 0.01 eV per atom on average in the coupling's effect on the formation energy.", "The hull is built from a list of measured and predicted phases of these elements, in the same method. Most of those were relaxed by a learned potential and then loosely by DFT, which in a few left the potential's cell as it was.", "In our tests the cohesive energies of 22 transition metals missed by 0.4 eV per atom on average, and a compound carries its elements' errors in proportion.", "The states at the Fermi level are averaged over about 0.1 eV.", "A label such as Ca1 counts that element's sites, in the structure's order.", "The formation energy is relative to fcc Ca, fcc Pt and fcc Au.", "Our list of phases has no other structure of this formula, so none was compared."], "structure": {"cell": {"a": 5.019, "b": 15.064, "c": 7.161}, "sites": [["Ca", "4k", 0, 0, 0.244], ["Ca", "8n", 0, 0.3304, 0.2401], ["Pt", "4i", 0, 0.1647, 0], ["Au", "2b", 0.5, 0, 0], ["Au", "2c", 0.5, 0, 0.5], ["Au", "4j", 0, 0.1661, 0.5]], "relaxed_in": "r²SCAN", "before_relaxation": {"source": "a calculated one from the Alexandria database", "space_group": "Cmmm", "cell": {"a": 5.063, "b": 15.151, "c": 7.247}, "sites": [["Ca", "4k", 0, 0, 0.2436], ["Ca", "8n", 0, 0.33, 0.2393], ["Pt", "4i", 0, 0.1642, 0], ["Au", "2b", 0.5, 0, 0], ["Au", "2c", 0.5, 0, 0.5], ["Au", "4j", 0, 0.1657, 0.5]]}}, "values": {"formation_energy_eV_per_atom": -0.867, "energy_above_hull_meV_per_atom": 40, "cohesive_energy_eV_per_atom": 4.0, "band_gap_eV": 0.0, "states_at_fermi_level_per_eV_per_atom": 0.53, "unenhanced_sommerfeld_coefficient_mJ_per_K2_per_mol_of_atoms": 1.25, "density_g_per_cm3": 8.7, "volume_Å3_per_atom": 22.56, "magnetic_order": "none", "formation_energy_with_spin_orbit_eV_per_atom": -0.843, "band_gap_with_spin_orbit_eV": 0.0, "states_at_fermi_level_with_spin_orbit_per_eV_per_atom": 0.53, "dimensions_of_bonding": 3, "is_polar": false, "nearest_neighbours_Å": {"Ca–Pt": 3.03, "Ca–Au": 3.06}, "neighbours": {"Ca1": "2 Pt at 3.03 Å, 6 Au (2 at 3.06, 2 at 3.10 and 2 at 3.11 Å) and 6 Ca (1 at 3.49, 4 at 3.58 and 1 at 3.67 Å)", "Ca2": "3 Pt (1 at 3.03 and 2 at 3.04 Å), 5 Au at 3.08 to 3.16 Å and 5 Ca (1 at 3.44, 2 at 3.49 and 2 at 3.58 Å)", "Pt": "8 Ca (4 at 3.03 and 4 at 3.04 Å), 4 Au (2 at 3.53 and 2 at 3.58 Å) and 2 Pt at 3.59 Å", "Au1": "8 Ca (4 at 3.06 and 4 at 3.08 Å), 4 Pt at 3.53 Å and 2 Au at 3.58 Å", "Au2": "8 Ca (4 at 3.11 and 4 at 3.16 Å) and 6 Au (4 at 3.54 and 2 at 3.58 Å)", "Au3": "8 Ca (4 at 3.10 and 4 at 3.12 Å), 4 Au (2 at 3.54 and 2 at 3.56 Å) and 2 Pt at 3.58 Å"}, "lowest_mixture_of_other_formulas": [{"formula": "Ca2PtAu", "space_group": "P2_1/m", "share_of_atoms": 0.667, "formation_energy_eV_per_atom": -0.933, "structure_is_from": "Alexandria"}, {"formula": "CaAu", "space_group": "P2_1/m", "share_of_atoms": 0.333, "formation_energy_eV_per_atom": -0.853, "structure_is_by_analogy": true}], "energy_above_that_mixture_meV_per_atom": 40}, "notes_on_the_results": {"notes": ["No lower state came from starting with parallel spins."]}, "run_times": {"relaxation_and_ground_state": ["The learned potential PET-MAD, first guess at the structure, which DFT may not use (12 atoms): 13 s on 4 vCPUs (AMD EPYC).", "Our DFT code, r²SCAN single point, 5 runs (12 atoms): from 17 s (144 k-points, light settings) to 35 s (320 k-points) on 4 vCPUs (AMD EPYC), summing to 2.0 min.", "Our DFT code, r²SCAN relaxation, 2 runs (12 atoms, 4 steps): 13 s (144 k-points) and 18 s (320 k-points) on 16 vCPUs (AMD EPYC).", "Our DFT code, r²SCAN single point with band energies (12 atoms, 160 k-points, bands at 170 k-points): 32 s on 16 vCPUs (AMD EPYC).", "Our DFT code, r²SCAN single point with density of states (12 atoms, 72 k-points, 576-point k-mesh for the density of states): 16 s on 16 vCPUs (AMD EPYC).", "Our DFT code, r²SCAN+SOC single point with density of states (12 atoms, 72 k-points, 576-point k-mesh for the density of states): 49 s on 16 vCPUs (AMD EPYC).", "Together these used 43 vCPU-minutes."]}}